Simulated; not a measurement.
{"formula": "K6GeBr8", "space_group": "R-3", "property": "Bader charges", "method": {"name": "r²SCAN+rVV10, with Bader's analysis of the density", "program": "our DFT code", "known_error": "In our tests on over 100 crystals, our DFT code's and VASP's mean charges of an element differed by 0.01 e in the median, and by about 0.3 e at most, in perchlorates, where our DFT code's match a calculation with all the electrons."}, "notes": ["Sites are numbered by element in the order of the structure's list, and are given only where an element's atoms differ by 0.05 e or more.", "A Bader charge is not an oxidation state: in a salt it's usually smaller, and in an alloy it also counts how the atoms share the space.", "Our own script averages the atoms' charges, and gives any maximum of the density on a bond between two like atoms of a non-metal or metalloid to those atoms.", "The remaining notes are on the crystal's structure and ground state.", "The gap of a halide in r²SCAN+rVV10 is typically 25 to 35% too narrow, by our tests."], "values": {"mean_charges_e": {"K": 0.84, "Ge": 1.0, "Br": -0.76}, "charges_of_unlike_sites_e": {"Br1": -0.84, "Br2": -0.73}, "mean_basin_volumes_Å3": {"K": 21.6, "Ge": 17.9, "Br": 41.3}}, "structure": {"cell": {"a": 9.532, "c": 19.017}, "sites": [["K", "18f", 0.0166, 0.4018, 0.9211], ["Ge", "3a", 0, 0, 0], ["Br", "6c", 0, 0, 0.3418], ["Br", "18f", 0.0091, 0.2478, 0.0856]], "relaxed_in": "r²SCAN+rVV10", "starting_structure": "a calculated one from the Alexandria database"}, "ground_state": {"method": "r²SCAN+rVV10", "program": "our DFT code", "energy_above_hull_meV_per_atom": 38, "magnetic_order": "none"}, "notes_on_the_results": {"notes": ["The basins leave out 4% of the cell, where the density is under 0.001 electrons per bohr³."]}, "run_times": {"this_property": ["Our DFT code, r²SCAN+rVV10 single point with Bader charges (15 atoms, 80 k-points): 8 s on 16 vCPUs (AMD EPYC)."]}}